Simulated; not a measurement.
{"series": "Light impurities in W, at vacancies", "what_changes": "the guest", "about": "These values are gathered from the members' own records, and the series may have further members that aren't given here. A pair of members is compared in the methods that have both. The methods disagree on it if two put it in opposite orders, each by more than any stated margin, and it's otherwise too close to tell if one is within that margin. Signs are counted likewise. A percentage is null where the mean size is within the margin. Agreement between methods doesn't show that they're right.", "quantities": [{"quantity": "the static solution energy from the guest's element, with the removed atom going to its own pure element, in eV", "methods_and_checks": [{"for": ["H"], "about": "Calculated in VASP, in an ideal crystal, at r²SCAN's structures, which began from learned potentials' searches. The other methods are single points. A check against measurements of hydrogen in metals met our marks for the heats of solution, solubilities and vacancies' binding or dissociation energies."}, {"for": ["He"], "about": "Calculated in VASP, in an ideal crystal, at r²SCAN's structures, which began from learned potentials' searches. The other methods are single points. A check against measurements of helium in metals had too few cases for a verdict."}, {"for": ["B", "C", "N", "O"], "about": "Calculated in VASP, in an ideal crystal, at r²SCAN's structures, which began from learned potentials' searches. The other methods are single points. A check against measurements of B, C, N or O in metals missed our marks for the heats of solution."}, {"for": ["F", "P", "S", "Cl", "Ar", "Br", "I"], "about": "Calculated in VASP, in an ideal crystal, at r²SCAN's structures, which began from learned potentials' searches. The other methods are single points. We found no sound measurement for this sort of guest and host, so these values are unchecked."}], "members": [{"member": "H", "note": "The guest's element is taken as H₂ gas. Its own record lists a doubt.", "r²SCAN": 3.22, "r²SCAN+rVV10": 3.31, "PBEsol": 2.96, "RPBE": 3.08}, {"member": "He", "note": "The guest's element is taken as He gas.", "r²SCAN": 5.22, "r²SCAN+rVV10": 5.32, "PBEsol": 4.93, "RPBE": 4.95}, {"member": "B", "note": "The guest's element is taken as α-rhombohedral B.", "r²SCAN": 2.9, "r²SCAN+rVV10": 2.95, "PBEsol": 2.67, "RPBE": 2.65}, {"member": "C", "note": "The guest's element is taken as diamond, which is not its standard state.", "r²SCAN": 3.49, "r²SCAN+rVV10": 3.59, "PBEsol": 3.23, "RPBE": 3.11}, {"member": "N", "note": "The guest's element is taken as N₂ gas.", "r²SCAN": 2.45, "r²SCAN+rVV10": 2.41, "PBEsol": 2.0, "RPBE": 2.57}, {"member": "O", "note": "The guest's element is taken as O₂ gas.", "r²SCAN": 1.13, "r²SCAN+rVV10": 1.11, "PBEsol": 0.91, "RPBE": 1.38}, {"member": "F", "note": "The guest's element is taken as F₂ gas.", "r²SCAN": 2.23, "r²SCAN+rVV10": 2.25, "PBEsol": 2.2, "RPBE": 2.48}, {"member": "P", "note": "The guest's element is taken as P₂ gas, which is not its standard state.", "r²SCAN": 0.48, "r²SCAN+rVV10": 0.27, "PBEsol": -0.15, "RPBE": 0.66}, {"member": "S", "note": "The guest's element is taken as S₂ gas, which is not its standard state.", "r²SCAN": 2.06, "r²SCAN+rVV10": 1.88, "PBEsol": 1.24, "RPBE": 2.02}, {"member": "Cl", "note": "The guest's element is taken as Cl₂ gas.", "r²SCAN": 4.52, "r²SCAN+rVV10": 4.36, "PBEsol": 3.82, "RPBE": 4.54}, {"member": "Ar", "note": "The guest's element is taken as Ar gas. Its own record lists a doubt.", "r²SCAN": 10.04, "r²SCAN+rVV10": 9.91, "PBEsol": 8.94, "RPBE": 9.79}, {"member": "Br", "note": "The guest's element is taken as Br₂ gas, which is not its standard state. Its own record lists a doubt.", "r²SCAN": 4.97, "r²SCAN+rVV10": 4.76, "PBEsol": 4.01, "RPBE": 4.85}, {"member": "I", "note": "The guest's element is taken as I₂ gas, which is not its standard state. Its own record lists a doubt.", "r²SCAN": 5.27, "r²SCAN+rVV10": 5.0, "PBEsol": 4.3, "RPBE": 5.19}], "agreement": {"margin": 0.03, "all methods": {"on_each_member's_sign": {"agree": 12, "disagree": 1}, "on_each_pair's_order": {"agree": 75, "disagree": 2, "too_close_to_tell": 1}}, "r²SCAN+rVV10 against r²SCAN": {"on_each_member's_sign": {"agree": 13, "disagree": 0}, "on_each_pair's_order": {"agree": 77, "disagree": 1}, "mean_difference": -0.0662, "mean_absolute_difference_as_percent_of_the_mean_size": 3.3, "mean_absolute_difference_in_changes_between_members_as_percent_of_their_mean_size": 5.9}, "PBEsol against r²SCAN": {"on_each_member's_sign": {"agree": 12, "disagree": 1}, "on_each_pair's_order": {"agree": 76, "disagree": 2}, "mean_difference": -0.532, "mean_absolute_difference_as_percent_of_the_mean_size": 14.4, "mean_absolute_difference_in_changes_between_members_as_percent_of_their_mean_size": 15.4}, "RPBE against r²SCAN": {"on_each_member's_sign": {"agree": 13, "disagree": 0}, "on_each_pair's_order": {"agree": 77, "disagree": 0, "too_close_to_tell": 1}, "mean_difference": -0.0546, "mean_absolute_difference_as_percent_of_the_mean_size": 4.9, "mean_absolute_difference_in_changes_between_members_as_percent_of_their_mean_size": 9.3}}}, {"quantity": "the static binding energy of an interstitial guest to the vacancy, positive where they attract, in eV", "methods_and_checks": [{"for": ["H"], "about": "Calculated in VASP, in an ideal crystal, at r²SCAN's structures, which began from learned potentials' searches. The other methods are single points. A check against measurements of hydrogen in metals met our marks for the heats of solution, solubilities and vacancies' binding or dissociation energies."}, {"for": ["He"], "about": "Calculated in VASP, in an ideal crystal, at r²SCAN's structures, which began from learned potentials' searches. The other methods are single points. A check against measurements of helium in metals had too few cases for a verdict."}, {"for": ["B", "C", "N", "O"], "about": "Calculated in VASP, in an ideal crystal, at r²SCAN's structures, which began from learned potentials' searches. The other methods are single points. A check against measurements of B, C, N or O in metals missed our marks for the heats of solution."}, {"for": ["F", "P", "S", "Cl", "Ar", "Br", "I"], "about": "Calculated in VASP, in an ideal crystal, at r²SCAN's structures, which began from learned potentials' searches. The other methods are single points. We found no sound measurement for this sort of guest and host, so these values are unchecked."}], "members": [{"member": "H", "note": "Its own record lists a doubt.", "r²SCAN": 1.28, "r²SCAN+rVV10": 1.32, "PBEsol": 1.25, "RPBE": 1.2}, {"member": "He", "r²SCAN": 4.82, "r²SCAN+rVV10": 4.86, "PBEsol": 4.63, "RPBE": 4.78}, {"member": "B", "r²SCAN": 2.89, "r²SCAN+rVV10": 3.05, "PBEsol": 2.92, "RPBE": 2.61}, {"member": "C", "r²SCAN": 2.09, "r²SCAN+rVV10": 2.18, "PBEsol": 2.17, "RPBE": 1.98}, {"member": "N", "r²SCAN": 2.62, "r²SCAN+rVV10": 2.69, "PBEsol": 2.56, "RPBE": 2.45}, {"member": "O", "r²SCAN": 3.31, "r²SCAN+rVV10": 3.41, "PBEsol": 3.17, "RPBE": 3.06}, {"member": "F", "r²SCAN": 4.21, "r²SCAN+rVV10": 4.3, "PBEsol": 4.14, "RPBE": 4.05}, {"member": "P", "r²SCAN": 7.93, "r²SCAN+rVV10": 8.21, "PBEsol": 7.98, "RPBE": 7.35}, {"member": "S", "r²SCAN": 7.0, "r²SCAN+rVV10": 7.23, "PBEsol": 7.04, "RPBE": 6.61}, {"member": "Cl", "r²SCAN": 7.44, "r²SCAN+rVV10": 7.65, "PBEsol": 7.37, "RPBE": 7.0}, {"member": "Ar", "note": "Its own record lists a doubt.", "r²SCAN": 8.94, "r²SCAN+rVV10": 9.13, "PBEsol": 8.94, "RPBE": 8.67}, {"member": "Br", "note": "Its own record lists a doubt.", "r²SCAN": 10.06, "r²SCAN+rVV10": 10.34, "PBEsol": 10.06, "RPBE": 9.51}, {"member": "I", "note": "Its own record lists a doubt.", "r²SCAN": 13.03, "r²SCAN+rVV10": 13.37, "PBEsol": 12.87, "RPBE": 12.15}], "agreement": {"margin": 0.03, "all methods": {"on_each_member's_sign": {"agree": 13, "disagree": 0}, "on_each_pair's_order": {"agree": 78, "disagree": 0}}, "r²SCAN+rVV10 against r²SCAN": {"on_each_member's_sign": {"agree": 13, "disagree": 0}, "on_each_pair's_order": {"agree": 78, "disagree": 0}, "mean_difference": 0.163, "mean_absolute_difference_as_percent_of_the_mean_size": 2.8, "mean_absolute_difference_in_changes_between_members_as_percent_of_their_mean_size": 2.8}, "PBEsol against r²SCAN": {"on_each_member's_sign": {"agree": 13, "disagree": 0}, "on_each_pair's_order": {"agree": 78, "disagree": 0}, "mean_difference": -0.04, "mean_absolute_difference_as_percent_of_the_mean_size": 1.2, "mean_absolute_difference_in_changes_between_members_as_percent_of_their_mean_size": 2.4}, "RPBE against r²SCAN": {"on_each_member's_sign": {"agree": 13, "disagree": 0}, "on_each_pair's_order": {"agree": 78, "disagree": 0}, "mean_difference": -0.323, "mean_absolute_difference_as_percent_of_the_mean_size": 5.6, "mean_absolute_difference_in_changes_between_members_as_percent_of_their_mean_size": 6.6}}}]}